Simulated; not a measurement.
{"formula": "CuTi2O2(PO4)2", "space_group": "P2_1/c", "property": "electronic permittivity and Born charges", "method": {"name": "HSE06 perturbation theory, with the ions held, on the structure from r²SCAN, in its magnetic order", "program": "dft", "known_error": "In our tests of HSE06 on 15 magnetic insulators, beside four in which it gave no value or didn't finish, the electronic permittivity was typically 6% from the measured one, and no crystal's mean error was much over 10%, except in two compounds of Eu, whose values were 20 and 51% too high."}, "notes": ["The indices and the reflectance, at normal incidence, hold well below the gap and above the vibrations, and the polarisability is by Clausius and Mossotti's relation. A single permittivity is a mean over directions, and the single index and the reflectance follow from the mean electronic permittivity. The principal indices are listed lowest first, and the birefringence is their spread.", "Tensors have x along a and y in the plane of a and b, and a Born tensor is that of the atom at its site's listed position, with a row for each direction of the field. An element's sites are numbered in the structure's order.", "The structure's stability wasn't tested in HSE06.", "The remaining notes are on the crystal's structure and ground state.", "r²SCAN can choose the wrong magnetic order, or give one to a crystal that really has none."], "caution": "Some of these results are doubtful; see the notes after them.", "structure": {"cell": {"a": 7.055, "b": 7.845, "c": 7.281, "beta": 119.11}, "sites": [["Cu", "2a", 0, 0, 0], ["Ti", "4e", 0.2626, 0.2184, 0.4644], ["P", "4e", 0.2502, 0.5977, 0.2521], ["O", "4e", 0.0565, 0.7122, 0.1221], ["O", "4e", 0.1843, 0.029, 0.8755], ["O", "4e", 0.2248, 0.1474, 0.2222], ["O", "4e", 0.3126, 0.0096, 0.6142], ["O", "4e", 0.4413, 0.7075, 0.4032]], "relaxed_in": "r²SCAN", "starting_structure": "a calculated one from the Materials Project"}, "values": {"electronic_permittivity": 3.59, "refractive_index": 1.9, "principal_refractive_indices": [1.843, 1.849, 1.992], "birefringence": 0.148, "reflectance_below_the_gap": 0.096, "electronic_polarisability_Å3_per_formula_unit": 19.5, "electronic_permittivity_tensor": [[3.42, 0, -0.06], [0, 3.4, 0], [-0.06, 0, 3.96]], "born_charges_e": [{"site": "Cu", "mean": 2.25, "tensor": [[2.08, 0.15, -0.39], [0.47, 2.24, 0.34], [0.05, 0.49, 2.41]]}, {"site": "Ti", "mean": 5.13, "tensor": [[4.77, 0.53, -0.27], [0.8, 4.54, 0.18], [-0.01, 0.25, 6.07]]}, {"site": "P", "mean": 4.56, "tensor": [[4.58, 0.44, 0.84], [-0.11, 4.57, 0.49], [-0.1, 0.42, 4.52]]}, {"site": "O1", "mean": -2.07, "tensor": [[-2.69, 0.56, -0.88], [0.66, -1.85, 0.5], [-0.79, 0.51, -1.69]]}, {"site": "O2", "mean": -2.02, "tensor": [[-1.98, 0.55, 0.56], [0.32, -2.45, -0.63], [0.6, -0.73, -1.63]]}, {"site": "O3", "mean": -2.28, "tensor": [[-1.33, -0.04, 0.86], [-0.09, -1.38, -0.6], [0.99, -0.68, -4.12]]}, {"site": "O4", "mean": -2.14, "tensor": [[-1.55, -0.63, 0.52], [-0.73, -2.66, 1.3], [0.7, 1.57, -2.2]]}, {"site": "O5", "mean": -2.29, "tensor": [[-2.84, -1.12, -1.43], [-1.15, -1.88, -0.98], [-1.41, -0.93, -2.16]]}]}, "ground_state": {"method": "r²SCAN", "program": "dft", "energy_above_hull_meV_per_atom": 0, "magnetic_order": "ferromagnetic", "kind_of_order_is_decided_in_this_method": false}, "notes_on_the_results": {"notes": ["Where the gap without exact exchange is narrow or closed, as it is here, HSE06's electronic permittivity can be far off.", "The remaining notes are on the crystal's structure and ground state.", "The magnetic order is undecided, since the lowest states are too close to rank with confidence.", "The gap depends on the order: in r²SCAN and on the same k-points, another state, with opposed spins and no net moment, has a gap that is 0.16 eV wider.", "Without a U, the gap in r²SCAN of a compound with moments on an open d shell can be several times too narrow."]}, "run_times": {"this_property": ["HSE06 single point (30 atoms, 3×3×3 k-mesh, spin-polarised): 66 s on 16 vCPUs (AMD EPYC).", "HSE06 DFPT permittivity and Born charges with their ground state (30 atoms, 3×3×3 k-mesh, spin-polarised): 31 min on 32 vCPUs (AMD EPYC).", "Together these used 17 vCPU-hours."]}}